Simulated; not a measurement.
{"formula": "FeB2O4", "space_group": "P-1", "property": "quasiparticle band gap", "method": {"name": "G₀W₀ from r²SCAN, without phonons or spin–orbit coupling, but for the values that name the coupling", "program": "VASP 6.6.1", "known_error": "In our tests on 16 magnetic insulators of 3d metals, G₀W₀ from r²SCAN missed the measured gap, mostly an optical one, by 0.35 eV on average and by 1.1 at worst, and was usually too narrow."}, "notes": ["The d orbitals of Fe are filled as in the ground state, but neither r²SCAN nor G₀W₀ has a U.", "Whether the gap is direct is judged in the zone of the magnetic cell, which is twice as large as the crystal's primitive cell and folds its bands.", "Excitations within a partly filled d shell can absorb light far below this gap.", "VASP gives the quasiparticle levels, in the ground state's magnetic order, and our own scripts extrapolate them in k-points and basis and interpolate them between k-points.", "The remaining notes are on the crystal's structure and ground state.", "r²SCAN+U can choose the wrong magnetic order, or give one to a crystal that really has none.", "With a U, an order of the d orbitals can distort a crystal far more than it really does."], "caution": "Some of these results are doubtful; see the notes after them.", "structure": {"cell": {"a": 4.434, "b": 5.5, "c": 5.569, "alpha": 61.46, "beta": 74.77, "gamma": 74.45}, "sites": [["Fe", "2i", 0.245, 0.3428, 0.1626], ["B", "2i", 0.1225, 0.0789, 0.797], ["B", "2i", 0.379, 0.7047, 0.4184], ["O", "2i", 0.0211, 0.7976, 0.9957], ["O", "2i", 0.038, 0.7773, 0.4403], ["O", "2i", 0.4626, 0.0532, 0.728], ["O", "2i", 0.4785, 0.5084, 0.6975]], "relaxed_in": "r²SCAN+U (U = 2.5 eV on Fe)", "starting_structure": "a calculated one from the Materials Project"}, "values": {"band_gap_eV": 3.1, "gap_type": "indirect, but nearly direct", "least_direct_gap_eV": 3.11, "numerical_error_eV": 0.18, "band_gap_with_spin_orbit_eV": 3.1, "band_gap_in_r²SCAN_eV": 1.14, "quasiparticle_weight_at_valence_top": 0.65, "quasiparticle_weight_at_conduction_bottom": 0.65}, "ground_state": {"method": "r²SCAN+U", "program": "our DFT code", "energy_above_hull_meV_per_atom": 17, "band_gap_eV": 3.29, "magnetic_order": "antiferromagnetic"}, "notes_on_the_results": {"notes": ["Other k-points, in another valley or along a flat band, lie so near an edge in energy that whether the gap is direct is too close to tell.", "By their charge within the atoms' spheres, the states at the top are 83% Fe d, and those at the bottom 82% Fe d. In these runs r²SCAN's own gap is 1.14 eV, and these two states lie 1.19 eV apart in it. The electrons' permittivity ε∞, in the RPA on r²SCAN's orbitals, is 3.6 on the finest mesh. The quasiparticles' weights Z are 0.65 at the top and 0.65 at the bottom.", "Convergence: meshes of 4 and 8 k-points, with the screening and the empty bands cut off at 100 eV, put the two edge states 3.33 eV apart. Extrapolating the mesh changes that by −0.02 eV, and extrapolating the basis by −0.21 eV. These steps are numerical, and only their sum is G₀W₀'s gap. The basis's effect was found by G₀W₀ from r²SCAN+U on a coarse mesh, in the chemical cell with parallel spins, with cutoffs of up to 400 eV, and carried to these states by a fit on their orbitals. The gap's numerical error is about ±0.18 eV, mostly from the basis.", "With spin–orbit coupling and the spins along c, the gap is 3.10 eV. The shifts are those of like states in self-consistent r²SCAN+U, at the edges' k-points and others near them in energy. That run has a U of 4 eV, starts from the collinear filling of the d orbitals, and tries no other.", "The basis's effect was found from orbitals whose gap on the coarse mesh is 3.6 eV, far from r²SCAN's. In our tests on three fluorides of Cu and Cr with such a difference, that effect was wrong by up to 0.6 eV, in either direction. The numerical error allows only 0.15 eV for this.", "The remaining notes are on the crystal's structure and ground state.", "The crystal's relaxation began in space group C2/c with 14 atoms in the primitive cell, and didn't keep that symmetry.", "Against the structure on which the magnetic orders were first compared, the lowest one's relaxation strains the crystal by up to 1.3% and shifts atoms by up to 0.05 Å."]}, "run_times": {"this_property": ["Our DFT code, r²SCAN+U single point with band energies (28 atoms, 192 k-points, bands at 1 k-point, spin-polarised): 41 s on 16 vCPUs (AMD EPYC)."]}}